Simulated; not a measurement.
{"formula": "Cu2InAlTe4", "space_group": "I-42m", "property": "point defect", "of": {"defect": "Er on In's site"}, "method": {"name": "HSE06 supercell at one k-point, with the atoms held where r²SCAN+rVV10 left them after a search in PBEsol, and corrected for its size, with the 4f electrons of Er held in the core, as many as Er³⁺ has", "program": "VASP 6.6.1, with our DFT code for the band gap and the permittivities, and pydefect 0.10.1 for the correction", "known_error": "This sort of defect wasn't checked systematically, but donors' levels deeper than 0.1 eV were 0.3 eV from measured ones on average, and anion vacancies' 0.5 eV; any level at which the 4f shell of Er gains or loses an electron is missing, and so is any charge that needs one."}, "notes": ["Charges from +2 to −2 were calculated, in a supercell of 48 atoms whose images lie 11.4 Å apart. There, at one mean-value k-point, away from Γ, VASP relaxed 14 defect structures with PBEsol, and then, with r²SCAN+rVV10, the best at each charge that the defect held. A relaxation stops, often at its first step in the second functional, once it is predicted to gain under 4 meV more in the first or 8 meV in the second, and that gain is counted. One that runs out of steps may have up to 50 meV left. The size correction (after Kumagai and Oba) uses a static permittivity of 11.5 to 12.0 by axis.", "The 4f electrons of Er are held in the core, so any band edge, level or trapping that they would bring is left out.", "An electron that might trap itself beside it wasn't sought. Only the nearest neighbours are listed, so longer bonds may be left out.", "The remaining notes are on the crystal's structure and ground state.", "r²SCAN+rVV10 puts Cu's and Ag's filled d levels too high, so such a compound's gap is typically 0.6 to 1.1 eV too narrow, and can close.", "With spin–orbit coupling a gap in r²SCAN+rVV10 is usually too narrow, so it needn't be nearer the real one than the gap without."], "values": {"host_band_gap_eV": 1.19, "stable_charges": [0], "transition_levels": []}, "structure": {"cell": {"a": 6.1, "c": 12.197}, "sites": [["Cu", "4d", 0, 0.5, 0.25], ["In", "2a", 0, 0, 0], ["Al", "2b", 0, 0, 0.5], ["Te", "8i", 0.2372, 0.2372, 0.3638]], "relaxed_in": "r²SCAN+rVV10", "starting_structure": "a calculated one from the Alexandria database"}, "ground_state": {"method": "r²SCAN+rVV10", "program": "our DFT code", "energy_above_hull_meV_per_atom": 3, "magnetic_order": "none"}, "notes_on_the_results": {"notes": ["VASP then ran HSE06 on one of the defect's structures and on the perfect cell, with the atoms held. Those are the states that were stable in r²SCAN or might become so, and the hybrid hasn't tested any other charge. The valence-band top is the perfect cell's highest level, moved by r²SCAN's step from its k-point to the true top, and the gap of 1.2 eV is HSE06's by our DFT code. These values leave out spin–orbit coupling, which narrows the ground state's gap by 0.16 eV.", "The defect is neutral at every Fermi level, with no level found in the gap. No positive state was found to be stable in the gap. No negative state was found to be stable in the gap.", "Counting from the valence-band top, the study from r²SCAN+rVV10's energies, in the same gap, has no level in the gap.", "At a charge of 0, it has 4 Te at 2.89 Å, where In had 4 Te at 2.81 Å."]}, "run_times": {"this_property": ["Our DFT code, r²SCAN single point, 2 runs (8 atoms): 9 s (75 k-points) and 13 s (200 k-points) on 4 vCPUs (AMD EPYC).", "Our DFT code, r²SCAN single point with band energies, 3 runs (8 atoms): from 9 s (5×5×5 k-mesh, bands at 7 k-points) to 28 s (5×5×5 k-mesh, bands at 70 k-points) on 4 vCPUs, summing to 46 s.", "Our DFT code, HSE06 single point with band energies (8 atoms, 75 k-points, bands at 2 k-points): 67 s on 16 vCPUs (AMD EPYC).", "Our DFT code, r²SCAN DFPT Γ-point phonons, permittivity and Born charges with their ground state (8 atoms, 200 k-points, further k-points of its own for the field's response): 75 s on 16 vCPUs (AMD EPYC).", "pydefect, finite-size charge corrections, 11 runs: 2 to 4 s each on 4 vCPUs (AMD EPYC), summing to 28 s.", "Its runs, timed or not, include those on the perfect crystal, and the semilocal search for the defect's structures."]}}